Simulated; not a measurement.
{"formula": "Fe2Co4GaSi", "space_group": "R-3m", "property": "orbital make-up of the electronic states", "method": {"name": "r²SCAN, with Löwdin's projections of the states", "program": "our DFT code", "known_error": "In our tests on 61 crystals, our DFT code and VASP agreed within 0.05 eV on a centre and 1 point on a share nine times in ten, but another choice of orbitals often changes a share by 10 to 60% of itself, and typically moves a centre by 0.1 eV, or by 0.3 for an early metal's d and 0.7 for a metal's p."}, "notes": ["Our DFT code projects the states on free atoms' orbitals, made orthogonal by Löwdin's method, and our own script averages over energy, so counts and shares are approximate.", "A shell's centre is the mean energy of the middle 80% of its filled states, over all its element's atoms, and its marks are the means around their 10% and 90% points. Its count includes its share of the bonds, so a formally empty shell has one too.", "Energies are from the Fermi level, and states are counted down to −12 eV, or −17 for Ga 4s, Ga 4p and Si 3p. A shell may have gaps between its marks, so its centre is a mean and needn't be a level. Weight in a distant band can pull a mark far out, and the centre too.", "Densities of states are of both spins, and are converged to about 5%, except beside narrow peaks and in dips. Those at the Fermi level are averaged over about 0.1 eV, so beside a steep edge they take in its tail.", "The rest of the states lies in shells that aren't named, such as most elements' outer s, or in no orbital, as between the atoms. Most metals' empty p shells aren't projected on, so their neighbours' counts and shares take in part of that weight.", "The remaining notes are on the crystal's structure and ground state.", "r²SCAN can give a metal moments that are too large, or that the real one lacks, and can choose the wrong order."], "values": {"filled_shells": {"Fe 3d": {"electrons_per_atom": 6.6, "centre_eV": -3.54, "lower_mark_eV": -5.5, "upper_mark_eV": -1.8}, "Co 3d": {"electrons_per_atom": 7.9, "centre_eV": -2.46, "lower_mark_eV": -4.7, "upper_mark_eV": -1.0}, "Ga 4s": {"electrons_per_atom": 1.3, "centre_eV": -8.05, "lower_mark_eV": -9.8, "upper_mark_eV": -3.7}, "Ga 4p": {"electrons_per_atom": 2.8, "centre_eV": -4.25, "lower_mark_eV": -7.2, "upper_mark_eV": -1.4}, "Si 3p": {"electrons_per_atom": 3.3, "centre_eV": -4.9, "lower_mark_eV": -7.1, "upper_mark_eV": -1.6}}, "states_at_the_fermi_level_per_eV_per_atom": 0.16, "mean_states_per_eV_per_atom_in_ranges_from_the_fermi_level": {"−1.5 to 0 eV": 0.76, "−0.3 to 0 eV": 0.18, "0 to 0.3 eV": 0.15, "0 to 1.5 eV": 0.77}, "shares_at_the_fermi_level_percent": {"Co 3d": 40, "Si 3p": 15, "Ga 4p": 13, "Fe 3d": 11, "Ga 4s": 2, "the rest": 18}, "states_at_the_fermi_level_per_eV_per_atom_of_its_element": {"Fe 3d": 0.068, "Co 3d": 0.13, "Ga 4s": 0.031, "Ga 4p": 0.17, "Si 3p": 0.2}}, "structure": {"cell": {"a": 3.982, "c": 19.518}, "sites": [["Fe", "6c", 0, 0, 0.2505], ["Co", "6c", 0, 0, 0.1276], ["Co", "6c", 0, 0, 0.3779], ["Ga", "3a", 0, 0, 0], ["Si", "3b", 0, 0, 0.5]], "relaxed_in": "r²SCAN", "starting_structure": "a calculated one from the Materials Project"}, "ground_state": {"method": "r²SCAN", "program": "our DFT code", "energy_above_hull_meV_per_atom": 0, "magnetic_order": "ferromagnetic"}, "notes_on_the_results": {"notes": ["Within 1.5 eV of the Fermi level the density of states, per eV and atom and averaged over about 0.1 eV, is highest (1.77) at +1.05 eV. Within 1.5 eV of the Fermi level it is lowest (0.15) at +0.40 eV."]}, "run_times": {"this_property": ["Our DFT code, r²SCAN single point with density of states (8 atoms, 11×11×11 k-mesh, 19×19×19 k-mesh for the density of states, spin-polarised): 58 s on 16 vCPUs (AMD EPYC)."]}}